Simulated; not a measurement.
{"formula": "Ag3AuSn6", "space_group": "P2_1/c", "property": "Mössbauer parameters", "of": {"nucleus": "197Au"}, "method": {"name": "r²SCAN", "program": "dft", "known_error": "Those of linear gold(I) were 11 to 38% too small, and those of square-planar gold(III) up to 1.9 mm/s off, most of all where the measured one is near zero."}, "notes": ["Spin–orbit coupling is left out, which can move the gradients at and beside Au and Sn. In our tests it moved some heavy elements' by next to nothing, and Bi's in Bi₂Se₃ by over half.", "The line was fitted to shifts from −1.47 to +2.45 mm/s, so one outside that range may be further off.", "The remaining notes are on the crystal's structure and ground state.", "r²SCAN puts grey tin, the reference for Sn, about 0.1 eV per atom too far below white tin, the metal (against the real difference in Mehl et al., arXiv:2010.07168). So a metal's formation energy can be about 0.1 eV too high for each Sn atom, as our fit to measured intermetallics also finds, with a wide scatter. That changes its energy above the hull only where elemental Sn is a competing phase."], "values": {"sites": {"Au": {"isomer_shift_mm_per_s": null, "quadrupole_splitting_mm_per_s": 0.59, "Vzz_1e21_V_per_m2": 5.32, "asymmetry": 0.55, "Vzz_axis": "at 70° to its shortest bond (to Sn)"}}}, "structure": {"cell": {"a": 7.361, "b": 6.639, "c": 12.08, "beta": 126.72}, "sites": [["Ag", "2a", 0, 0, 0], ["Ag", "4e", 0.2817, 0.2284, 0.7494], ["Au", "2d", 0.5, 0, 0.5], ["Sn", "4e", 0.0817, 0.5986, 0.7533], ["Sn", "4e", 0.2332, 0.6173, 0.0899], ["Sn", "4e", 0.4395, 0.1225, 0.0843]], "relaxed_in": "r²SCAN", "starting_structure": "a calculated one from the Alexandria database"}, "ground_state": {"method": "r²SCAN", "program": "dft", "energy_above_hull_meV_per_atom": 111, "magnetic_order": "none"}, "notes_on_the_results": {"notes": ["The parameters are for atoms at rest. Velocities are for the γ ray of 77.3 keV. The splitting has the sign of eQVzz, for the ground level's tabulated quadrupole moment Q of +547 mb (Stone, IAEA, INDC(NDS)-0833, 2021).", "At Au the isomer shift comes out as +3.11 mm/s.", "By Löwdin's projections in the DFT code, Au's d orbitals hold 9.60 electrons, and dxy + dx²−y² − (dxz + dyz)/2 − dz² is −0.06, with z along the axis of Vzz. These counts move charge from anions to cations, so they compare only between sites with like neighbours, and to about 0.03 electron. A positive imbalance makes Vzz more positive, but uneven p orbitals, which aren't counted, often outweigh it.", "The isomer shift is against a source in Pt, from the density at the nucleus by a straight line that is fitted to the measured shifts of 12 sites. It misses those by nearly a fifth of their range, so the shift isn't given as a value."]}, "run_times": {"this_property": ["r²SCAN single point with electric field gradients (20 atoms, 420 k-points): 61 s on 16 vCPUs (Intel Xeon).", "r²SCAN single point with electric field gradients on a coarser k-mesh as a check (20 atoms, 200 k-points): 49 s on 16 vCPUs (Intel Xeon).", "r²SCAN single point (20 atoms, 200 k-points): 49 s on 16 vCPUs (Intel Xeon).", "Together these used 42 vCPU-minutes."]}}